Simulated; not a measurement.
{"formula": "OsOBrCl", "space_group": "Imm2", "property": "one free layer's structure and bands, and the energy to peel it off the crystal", "method": {"name": "r²SCAN+rVV10", "program": "dft", "known_error": "Layers with moments or a Hubbard U are all but untested against measurement, and in our tests of r²SCAN+rVV10 on others its exfoliation energies lay within the wide scatter of measurements for three crystals and 35% under the one measurement for a fourth, the gaps of 11 monolayers were on average a fifth narrower than tunnelling spectra give on a substrate (which itself narrows them), and the ionisation energies of three dichalcogenides were within 0.15 eV of the usual values on a substrate, so that with the narrow gaps their affinities came out 0.4 to 0.6 eV too large, while wide-gap BN's ionisation energy was 1.5 eV too small."}, "notes": ["A layer's two faces differ, and the crystal's layers all point one way, so the free layer's energy includes that of the field across it, which the crystal lacks.", "The gap is called direct or indirect in the zone of the layer's magnetic cell.", "Here k is in the reciprocal vectors of the layer's cell.", "The layer is polar, so its ionisation energies and affinities are for its lower face and then its upper one, by the heights in its structure.", "The layer's values leave out spin–orbit coupling, which can narrow a gap by several tenths of an eV, and move its edges, where they have Os states.", "The free layer keeps the order of spins that it has within the crystal, and no other was tried.", "The shortest contact between the crystal's layers is Br–Cl.", "The layer was relaxed with about 14 Å of vacuum between its images, keeping its symmetry, and wasn't tested for distortions or unstable vibrations. Its cell is converged to about 0.3% by its stress, with any steps made between relaxations in fixed cells.", "The space group and the ground state are the bulk crystal's, as are the sizes of the errors in the later notes, though their warnings about the method hold for the layer too.", "The remaining notes are on the crystal's structure and ground state.", "Without a U, the gap in r²SCAN+rVV10 of a compound with moments on an open d shell can be several times too narrow.", "The magnetic orders were compared without spin–orbit coupling, which is strong on Os, and can change which is lowest.", "r²SCAN+rVV10 can choose the wrong magnetic order, or give one to a crystal that really has none."], "caution": "Some of these results are doubtful; see the notes after them.", "structure": {"free_layer": {"layer_group_in_its_standard_setting": "pmm2", "cell": {"a": 5.193, "b": 5.193, "gamma": 90.84}, "columns": ["element", "x", "y", "height_Å", "moment_within_its_sphere_μB"], "atoms": [["Os", 0.0, 0.0, -0.077, 0.4], ["Os", 0.5, 0.5, -0.077, -0.4], ["O", 0.25, 0.75, -0.083, 0.0], ["O", 0.75, 0.25, -0.083, 0.0], ["Br", 0.25, 0.25, 1.655, 0.0], ["Br", 0.75, 0.75, 1.655, 0.0], ["Cl", 0.25, 0.25, -1.655, 0.0], ["Cl", 0.75, 0.75, -1.655, 0.0]], "relaxed_in": "r²SCAN+rVV10"}, "bulk_crystal": {"cell": {"a": 3.679, "b": 3.699, "c": 11.446}, "sites": [["Os", "2a", 0, 0, 0], ["O", "2b", 0, 0.5, 0.0011], ["Br", "2b", 0, 0.5, 0.3513], ["Cl", "2b", 0, 0.5, 0.6374]], "relaxed_in": "r²SCAN+rVV10", "starting_structure": "a calculated one from the Open Quantum Materials Database"}}, "values": {"exfoliation_energy_meV_per_Å2": 19.3, "exfoliation_energy_meV_per_atom": 66, "layer_band_gap_eV": 0.74, "layer_gap_is_direct": null, "layer_least_direct_gap_eV": 0.75, "layer_least_direct_gap_at": "k = (0.5, 0)", "layer_ionisation_energy_eV": [5.63, 5.07], "layer_electron_affinity_eV": [4.89, 4.32], "layer_step_in_vacuum_level_eV": 0.57, "layer_magnetic_order": "antiferromagnetic", "layer_thickness_between_outermost_nuclei_Å": 3.31, "layer_strain_when_freed_percent": {"least": -0.9, "greatest": 0.0}, "layer_spacing_in_the_crystal_Å": 5.72, "shortest_contact_between_layers_Å": 3.58}, "ground_state": {"method": "r²SCAN+rVV10", "program": "dft", "energy_above_hull_meV_per_atom": 2, "magnetic_order": "antiferromagnetic"}, "notes_on_the_results": {"notes": ["The layer's gap comes out indirect, with its valence top at a point near k = (0.24, −0.24) and its conduction bottom at k = (0.5, 0), but by under 0.1 eV, too little for the method to settle.", "The layer's gap in HSE06 isn't given, since that is set up only for a layer with a gap of its own whose two faces' vacuum levels differ by under 0.5 eV.", "In the DFT code's r²SCAN+rVV10, with no dipole correction, the layer's gap is 0.75 eV with spin–orbit coupling and 0.82 eV without. These runs didn't find the layer's own gap again, even without the coupling. Without the dipole correction, the field of the layer's images can move both these results, so neither can be set against the 0.74 eV that it has with that correction. The run with the coupling was started with the spins along the layer's normal.", "A gap from a run that may have left the layer's own state isn't given as a value.", "The gap with spin–orbit coupling isn't given as a value, since its run lacks a dipole correction.", "The cell given is the layer's magnetic one, with 2 times the area of its chemical cell.", "The remaining notes are on the crystal's structure and ground state.", "By the formula's charges, its Os has four 5d electrons, and in an octahedron spin–orbit coupling usually leaves such an ion with no moment (J = 0). So the real crystal may well have no moments on Os, and no order of them. In our tests K₂OsBr₆ and Ba₂YIrO₆ kept their moments even with the coupling, though both are really non-magnetic (Warzanowski et al., doi:10.1103/PhysRevB.108.125120, 2023; and Hammerath et al., arXiv:1707.06027, 2017)."]}, "run_times": {"this_property": ["r²SCAN+rVV10 single point, 3 runs (8 atoms, 252 k-points, spin-polarised): 16 to 19 s each on 16 vCPUs (Intel Xeon), summing to 54 s.", "r²SCAN+rVV10 single point, 2 runs (8 atoms, 36 k-points, spin-polarised, cell with vacuum): 21 to 35 s each on 4 vCPUs (Intel Xeon).", "r²SCAN+rVV10 relaxation in a fixed cell, 4 runs (8 atoms, 36 k-points, spin-polarised, cell with vacuum): from 11 s (4 steps) to 20 s (5 steps) on 16 vCPUs (Intel Xeon), summing to 62 s.", "r²SCAN+rVV10 single point with band energies, 4 runs (8 atoms, 36 k-points, spin-polarised, cell with vacuum): from 11 s to 35 s (both of those: bands at 62 k-points) on 16 vCPUs, summing to 82 s.", "r²SCAN+rVV10 single point with band energies, 3 runs (8 atoms, spin-polarised, cell with vacuum): from 41 s (36 k-points, bands at 10 k-points) to 43 s (32 k-points, bands at 11 k-points) on 4 vCPUs (Intel Xeon), summing to 2.1 min.", "r²SCAN+rVV10+SOC single point with band energies (8 atoms, 32 k-points, bands at 11 k-points, cell with vacuum): 23 s on 16 vCPUs (Intel Xeon).", "Together these used 71 vCPU-minutes."]}}